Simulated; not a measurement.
{"formula": "Cs2CaCu3F12", "space_group": "R-3m", "property": "Bader charges", "method": {"name": "r²SCAN, with Bader's analysis of the density", "program": "our DFT code", "known_error": "In our tests on over 100 crystals, our DFT code's and VASP's mean charges of an element differed by 0.01 e in the median, and by about 0.3 e at most, in perchlorates, where our DFT code's match a calculation with all the electrons."}, "notes": ["Sites are numbered by element in the order of the structure's list, and are given only where an element's atoms differ by 0.05 e or more.", "A Bader charge is not an oxidation state: in a salt it's usually smaller, and in an alloy it also counts how the atoms share the space.", "Our own script averages the atoms' charges, and gives any maximum of the density on a bond between two like atoms of a non-metal or metalloid to those atoms.", "Electrons between the atoms, as in an electride, count as an atom's unless the density has a maximum there.", "The remaining notes are on the crystal's structure and ground state.", "Without a U, r²SCAN can turn an insulating oxide or halide with moments into a metal.", "r²SCAN can give a metal moments that are too large, or that the real one lacks, and can choose the wrong order."], "caution": "The crystal's structure or ground state is in some doubt; see the notes after the results.", "values": {"mean_charges_e": {"Cs": 0.95, "Ca": 1.69, "Cu": 1.68, "F": -0.72}, "charges_of_unlike_sites_e": {"F1": -0.69, "F2": -0.74}, "mean_basin_volumes_Å3": {"Cs": 37.1, "Ca": 11.7, "Cu": 7.3, "F": 14.5}}, "structure": {"cell": {"a": 7.372, "c": 17.993}, "sites": [["Cs", "6c", 0, 0, 0.3849], ["Ca", "3a", 0, 0, 0], ["Cu", "9d", 0.5, 0, 0.5], ["F", "18h", 0.1273, 0.8727, 0.1734], ["F", "18h", 0.1527, 0.8473, 0.9372]], "relaxed_in": "r²SCAN", "starting_structure": "a calculated one from the Alexandria database"}, "ground_state": {"method": "r²SCAN", "program": "our DFT code", "energy_above_hull_meV_per_atom": 0, "magnetic_order": "ferrimagnetic", "kind_of_order_is_decided_in_this_method": false}, "notes_on_the_results": {"notes": ["The remaining notes are on the crystal's structure and ground state.", "The magnetic order is undecided, since the lowest states are too close to rank with confidence.", "A non-collinear magnetic order, of which none was calculated, is likely to be lower.", "In its magnetic order, a distortion strains the crystal by up to 1.0% and shifts atoms by up to 0.03 Å, which is averaged out in the structure that is given.", "The ground state's Fermi level lies about 0.5 eV above a gap of about 0.5 eV, with 1 electron between them for every 18 atoms."]}, "run_times": {"this_property": ["Our DFT code, r²SCAN single point with Bader charges (18 atoms, 400 k-points, spin-polarised): 2.1 min on 16 vCPUs (Intel Xeon)."]}}